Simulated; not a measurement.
{"formula": "WCo3", "space_group": "P6_3/mmc", "property": "plasma frequency and Fermi velocity", "method": {"name": "r²SCAN", "program": "The DFT code and BoltzTraP2 26.3.1", "known_error": "In our tests on 28 metals, its plasma frequencies missed the measured ones by 13% in the median and were mostly too high, most of all in the magnets Fe and FeSn, at 1.7 and 2.6 times the measured."}, "notes": ["BoltzTraP2 interpolated the bands from 476 irreducible k-points. The sums over the Fermi surface are at 300 K, without spin–orbit coupling, averaged over magnetic domains. The plasma frequency is Drude's, unscreened. All electrons are taken to have one mean free path λ, which isn't calculated. Correlations that make electrons heavier are left out.", "These are the figures of the magnetic order that is given, and can change much with that order.", "The remaining notes are on the crystal's structure and ground state.", "r²SCAN puts the magnetic metals Cr, Fe and Co too low in energy beside many of their compounds, so one that has been made can seem unstable, most of all where that element is among its competing phases.", "A non-collinear magnetic order, of which none was calculated, may be lower.", "r²SCAN can give a metal moments that are too large, or that the real one lacks, and can choose the wrong order."], "caution": "The crystal's structure or ground state is in some doubt; see the notes after the results.", "structure": {"cell": {"a": 5.071, "c": 4.131}, "sites": [["W", "2c", "1/3", "2/3", 0.25], ["Co", "6h", 0.8373, 0.6746, 0.25]], "relaxed_in": "r²SCAN", "starting_structure": "a measured one from the Crystallography Open Database"}, "values": {"plasma_frequency_eV": 2.33, "rms_fermi_velocity_1e5_m_per_s": 1.86, "resistivity_times_mean_free_path_1e-16_ohm_m2": 18.9, "lowest_plasma_frequency_eV": 2.33, "highest_plasma_frequency_eV": 2.35, "resistivity_times_mean_free_path_along_best_axis_1e-16_ohm_m2": 17.8, "resistivity_times_mean_free_path_along_worst_axis_1e-16_ohm_m2": 19.5}, "ground_state": {"method": "r²SCAN", "program": "dft", "energy_above_hull_meV_per_atom": 88, "magnetic_order": "antiferromagnetic"}, "notes_on_the_results": {"notes": ["The plasma frequency is 2.33 eV in the ab plane and 2.35 along c, with a root mean square of 2.33.", "The resistivity times λ is 19.5 × 10⁻¹⁶ Ω m² in the ab plane and 17.8 along c, with a harmonic mean of 18.9.", "The remaining notes are on the crystal's structure and ground state.", "Learned potentials relaxed some other structures of this formula and put them higher, and DFT didn't calculate them, so one may still be lower.", "In its magnetic order, a distortion strains the crystal by up to 0.6% and shifts atoms by up to 0.01 Å, which is averaged out in the structure that is given."]}, "run_times": {"this_property": ["r²SCAN single point with band energies, 6 runs (16 atoms, 448 k-points, spin-polarised): from 57 s (bands at 320 k-points) to 2.0 min (bands at 238 k-points) on 16 vCPUs, summing to 8.7 min.", "BoltzTraP2, band interpolation and Boltzmann transport, 3 runs (16 atoms): from 5 s (18 bands, 80 irreducible k-points) to 8 s (20 bands, 210 irreducible k-points) on 4 vCPUs (Intel Xeon), summing to 20 s.", "Together these used 2.3 vCPU-hours."]}}